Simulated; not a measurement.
{"formula": "Cs2SiF6", "space_group": "Fm-3m", "property": "Seebeck coefficient against doping and temperature", "of": {"carriers": "holes"}, "method": {"name": "Boltzmann equation at a constant relaxation time, on r²SCAN's bands with spin–orbit coupling", "program": "Our DFT code and BoltzTraP2 26.3.1", "known_error": "In our only tests with gaps over 1 eV in r²SCAN, on three oxides and TiCoSb, whose gaps reach 2.2 eV, it fell short of all 14 measured coefficients, typically by a third."}, "notes": ["BoltzTraP2 interpolated the bands from 36 k-points that symmetry leaves distinct, and misses further points near the edges by about 1 meV.", "Each mass is that of one parabolic band with as many holes and the same conductivity or Seebeck coefficient.", "While one sign of carrier conducts, the coefficient depends on how the relaxation time changes with energy, and not on its length. The second set of values has scattering in proportion to the density of states, which in doped crystals missed measurements by more, nearly always falling short, and sometimes had the wrong sign.", "Doping only moves the Fermi level in the static crystal's bands, which is crude at 10²¹ per cm³. Phonon drag and polarons are left out, and whether the crystal can be so doped or so heated isn't calculated.", "The remaining notes are on the crystal's structure and ground state.", "The gap of a halide in r²SCAN is typically 25 to 35% too narrow, by our tests."], "caution": "Some of these results are doubtful; see the notes after them.", "structure": {"cell": {"a": 8.885}, "sites": [["Cs", "8c", 0.25, 0.25, 0.25], ["Si", "4a", 0, 0, 0], ["F", "24e", 0.1913, 0, 0]], "relaxed_in": "r²SCAN", "starting_structure": "a measured one from the Crystallography Open Database"}, "values": {"net_doping_per_cm3": [1e+18, 1e+19, 1e+20, 1e+21], "seebeck_coefficient_microvolt_per_K": {"300 K": [889, 691, 492, 292], "600 K": [901, 703, 504, 304], "900 K": [913, 716, 518, 318]}, "seebeck_coefficient_with_scattering_by_density_of_states_microvolt_per_K": {"300 K": [906, 707, 509, 310], "600 K": [922, 725, 527, 327], "900 K": [964, 772, 574, 376]}, "conductivity_over_relaxation_time_1e18_per_ohm_m_s": {"300 K": [0.00011, 0.0011, 0.011, 0.11], "600 K": [6.1e-05, 0.00061, 0.0061, 0.059], "900 K": [4.3e-05, 0.00043, 0.0043, 0.042]}, "fermi_level_below_the_valence_band_top_eV": {"300 K": [-0.24, -0.18, -0.12, -0.06], "600 K": [-0.51, -0.39, -0.27, -0.15], "900 K": [-0.78, -0.6, -0.42, -0.24]}, "conductivity_mass_in_electron_masses": {"300 K": [250, 250, 250, 260], "600 K": [460, 460, 460, 480], "900 K": [660, 660, 660, 680]}, "seebeck_mass_in_electron_masses": {"300 K": [21, 21, 21, 21], "600 K": [12, 12, 12, 11], "900 K": [8.6, 8.7, 8.7, 8.5]}, "highest_power_factor_over_relaxation_time_1e10_W_per_m_K2_s": {"300 K": 0.93, "600 K": 0.55, "900 K": 0.42}, "doping_at_that_power_factor_per_cm3": {"300 K": 1e+21, "600 K": 1e+21, "900 K": 1e+21}, "seebeck_coefficient_at_that_power_factor_microvolt_per_K": {"300 K": 292, "600 K": 304, "900 K": 318}, "gap_of_these_bands_eV": 8.08}, "ground_state": {"method": "r²SCAN", "program": "our DFT code", "energy_above_hull_meV_per_atom": 0, "magnetic_order": "none"}, "notes_on_the_results": {"notes": ["The holes are so heavy that they may hop rather than move in bands, which the calculation assumes.", "The bands have a gap of 8.08 eV, against a gap of 8.09 eV without spin–orbit coupling.", "Within 0.3 eV of their top, the valence bands have maxima at Γ (one valley, shared by 2 bands) and at Γ (one valley, 0.03 eV lower).", "The highest power factor is sought among the dopings of 10¹⁷ to 10²¹ per cm³ that give the coefficient the carriers' own sign, and leave the Fermi level within 0.5 eV of the gap. At 300, 600 and 900 K it is still rising at one of those limits.", "The remaining notes are on the crystal's structure and ground state.", "Only estimates put some other structures of this formula higher, so one may still be lower. They rest partly on a stored DFT result in VASP's r²SCAN, shifted by a fit to the scale of our DFT code's r²SCAN, and partly on a structure that a learned potential relaxed, and DFT didn't."]}, "run_times": {"this_property": ["Our DFT code, r²SCAN+SOC single point with band energies, 2 runs (9 atoms, 4×4×4 k-mesh): 10 s (bands at 16 k-points) and 10 s (bands at 10 k-points) on 4 vCPUs (AMD EPYC).", "Our DFT code, r²SCAN+SOC single point with band energies (9 atoms, 4×4×4 k-mesh, bands at 34 k-points): 9 s on 16 vCPUs (AMD EPYC).", "BoltzTraP2, band interpolation and Boltzmann transport (9 atoms, 10 bands, 36 irreducible k-points): 6 s on 4 vCPUs (AMD EPYC).", "BoltzTraP2, band interpolation and search for valleys (9 atoms, 10 bands, 36 irreducible k-points): 2 s on 4 vCPUs (AMD EPYC).", "Together these used 4.3 vCPU-minutes."]}}